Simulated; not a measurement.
{"formula": "In8SbAs7", "space_group": "F-43m", "property": "dilute substitutional solute", "of": {"solute": "Te"}, "method": {"name": "r²SCAN+rVV10 supercell, relaxed in a fixed cell and corrected for its strain", "program": "dft", "known_error": "In pure non-magnetic metals, plain r²SCAN missed 22 measured heats of solution by 0.13 eV on average and up to 0.5, 32 changes of volume by 0.6 Å³ and up to 3.8, with transition metals' the worst, and 18 bindings with a vacancy by 0.07 eV and up to 0.2, and all three heats at saturation were 0.3 to 0.7 eV too high; no compound was checked."}, "notes": ["One atom of Te took the place of one of Sb or As or In in a supercell of 64 atoms that repeats every 12.3 Å, and the atoms were relaxed in the fixed cell. Each of five unlike sites was calculated.", "No site between the atoms was calculated. Each relaxation kept its starting symmetry, so a lower form with less would have been missed. Zero-point motion and the entropy of vibrations are left out.", "An element's sites are numbered in the order in which the structure lists them.", "The values leave out spin–orbit coupling."], "caution": "Some of these results are doubtful; see the notes after them.", "structure": {"cell": {"a": 12.278}, "sites": [["In", "16e", 0.1295, 0.1295, 0.1295], ["In", "16e", 0.6247, 0.6247, 0.6247], ["Sb", "4a", 0, 0, 0], ["As", "4b", 0.5, 0.5, 0.5], ["As", "24g", 0.5005, 0.25, 0.25]], "relaxed_in": "r²SCAN+rVV10", "starting_structure": "an ordered model of a disordered alloy, made by putting other elements into a structure from the Materials Project or the Crystallography Open Database and relaxing it with the learned potential PET-OMat"}, "values": {"heat_of_solution_from_its_element_eV": null, "heat_of_solution_at_saturation_eV": null, "change_of_volume_Å3_per_solute_atom": null}, "ground_state": {"method": "r²SCAN+rVV10", "program": "dft", "energy_above_hull_meV_per_atom": 12, "magnetic_order": "none"}, "notes_on_the_results": {"notes": ["With the Te on Sb, a check fails. The electrons or holes that it frees crowd the bands of so small a supercell, which can make its energy far too high. With the Te on As2, a check fails. The electrons or holes that it frees crowd the bands of so small a supercell, which can make its energy far too high. With the Te on As1, a check fails. The electrons or holes that it frees crowd the bands of so small a supercell, which can make its energy far too high. So the numbers below are only as calculated, and none counts as a value.", "Its heat of solution on Sb is −0.38 eV, counted from trigonal Te (space group P3_121), so dissolving it gives off heat. That is for the growth of the host that favours the solute most, with a chemical potential, counted from the element at 0 K, of −0.40 eV for Sb, in equilibrium with elemental In and solid InAs from the Materials Project. It would be −0.24 eV on As2, −0.21 eV on As1, 2.34 eV on In1 and 2.42 eV on In2, in the growth that favours each. So those differences aren't site preferences. In a growth in which the host is poorest in Sb, the Te prefers the site of Sb to that of As2 by 0.14 eV. In a growth in which the host is poorest in As, the Te prefers the site of Sb to that of As2 by 0.14 eV. In a growth in which the host is poorest in In, the Te prefers the site of Sb to that of As2 by 0.14 eV. At saturation the heat on Sb is 0.50 eV, with chemical potentials, counted from the elements at 0 K, of −0.88 eV for Te and −0.40 eV for Sb, in equilibrium with solid InAs from the Materials Project and solid InTe (structure by analogy). That heat depends on how stable solid InTe really is, for which only a predicted structure was used. The higher that is, the less dissolves.", "Relaxing moves the nearest atoms: 4 In by 0.11 Å outwards on average. By the cell's stress and the host's bulk modulus, each atom of Te would swell the crystal by 10.2 Å³, or 35% of a mean atom's volume. No moment was put on the solute.", "Only the neutral solute was calculated. The host's bands only touch or overlap slightly, so the real crystal may have a gap, and a charged solute may then cost less.", "The remaining notes are on the crystal's structure and ground state.", "The ground state's bands, in r²SCAN+rVV10, touch or overlap only slightly, and that functional can close a real gap."]}, "run_times": {"this_property": ["Choice of a supercell: 2 s on 16 vCPUs (AMD EPYC).", "r²SCAN+rVV10 single point, 8 runs: from 17 s (16 atoms, 500 k-points) to 4.9 min (64 atoms, 5×5×5 k-mesh) on 16 vCPUs (AMD EPYC), summing to 15 min.", "r²SCAN+rVV10 relaxation in a fixed cell, 10 runs (64 atoms, 3×3×3 k-mesh): from 52 s (4 steps) to 5.1 min (16 steps) on 16 vCPUs (AMD EPYC), summing to 20 min.", "Together these used 9.4 vCPU-hours.", "Its runs, timed or not, include those on the perfect crystal, but not any shared ones behind its elements' energies and its competing phases."]}}